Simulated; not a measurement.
{"formula": "Mg2CdS3", "space_group": "Fdd2", "property": "point defect", "of": {"defect": "Li on Cd's site"}, "method": {"name": "DD-RSH-CAM supercell at one k-point, with the atoms held where r²SCAN left them after a search in PBEsol, and corrected for its size", "program": "VASP 6.6.1, with our DFT code for the band gap and the permittivities, and pydefect 0.10.1 for the correction", "known_error": "Four deep acceptors' levels were 0.4 to 1.2 eV deeper than measured."}, "notes": ["Charges from +3 to −1 were calculated, in a supercell of 72 atoms whose images lie 11.5 Å apart. There, at one mean-value k-point, away from Γ, VASP relaxed 15 defect structures with PBEsol, and then, with r²SCAN, the best at each charge that the defect held. A relaxation stops, often at its first step in the second functional, once it is predicted to gain under 4 meV more in the first or 8 meV in the second, and that gain is counted. One that runs out of steps may have up to 50 meV left. The size correction (after Kumagai and Oba) uses a static permittivity of 7.0 to 7.1 by axis.", "VASP then ran DD-RSH-CAM on four of the defect's structures and on the perfect cell, with the atoms held. Those are the states that were stable in r²SCAN or might become so, and the hybrid hasn't tested any other charge. The valence-band top is the perfect cell's highest level, moved by r²SCAN's step from its k-point to the true top, and the gap of 4.5 eV is DD-RSH-CAM's by our DFT code. DD-RSH-CAM's share of exact exchange falls from 100% at short range to 24% at long range, which is the inverse of the crystal's electronic permittivity, and is half way between at 0.4 Å.", "This Li has no valence electron left to give once the defect's charge is −1, so at +1 the further holes are on the host's atoms. Only the nearest neighbours are listed, so longer bonds may be left out.", "The remaining notes are on the crystal's structure and ground state.", "The gap in r²SCAN is typically 20 to 30% too narrow, by our tests."], "caution": "Some of these results are doubtful; see the notes after them.", "structure": {"cell": {"a": 8.102, "b": 24.308, "c": 11.464}, "sites": [["Mg", "8a", 0, 0, 0], ["Mg", "8a", 0, 0, 0.4994], ["Mg", "16b", 0.0008, 0.166, 0.4989], ["Cd", "16b", 0.0007, 0.3319, 0.4992], ["S", "16b", 0.0003, 0.2464, 0.3703], ["S", "16b", 0.0077, 0.0814, 0.8751], ["S", "16b", 0.0073, 0.4171, 0.8775]], "relaxed_in": "r²SCAN", "starting_structure": "a calculated one from the Alexandria database"}, "values": {"host_band_gap_eV": 4.47, "stable_charges": [1, -1], "transition_levels": [{"charges": "+1/-1", "above_valence_band_eV": 1.42, "below_conduction_band_eV": 3.05}]}, "ground_state": {"method": "r²SCAN", "program": "our DFT code", "energy_above_hull_meV_per_atom": 21, "magnetic_order": "none"}, "notes_on_the_results": {"notes": ["As the Fermi level rises through the gap, the defect's charge goes from +1 to −1. (+1/−1) lies 1.42 eV above the valence-band top and 3.05 eV below the conduction-band bottom. It takes more than one electron at once (negative U), and there the charge 0 lies 0.33 eV higher.", "Counting from the valence-band top, the study from r²SCAN's energies, in HSE06's gap of 3.6 eV, has (+1/0) unsettled at 0.41 eV; (0/−1) at 1.04 eV. That puts (0/−1) 2.53 eV below HSE06's conduction-band bottom. That study's energy at a charge of 0 isn't plain r²SCAN's, whose self-interaction tends to spread a carrier. The trapped hole's energy is taken from its orbital, as calculated in the same structure without that carrier.", "At a charge of −1, it has 4 S at 2.47 Å, where Cd had 4 S at 2.55 Å. At a charge of +1, it has 4 S at 2.34 to 2.47 Å, where Cd had 4 S at 2.55 Å, and lies 0.4 Å off the site, and 2 S atoms have moved 1.0 to 1.1 Å off their sites, and two S have formed a bond of 2.12 Å.", "With self-interaction taken out, the study in r²SCAN traps a hole 1.04 eV from the valence-band top, at a charge of 0. Methods can differ by half an eV or more on such a carrier, even on one structure."]}, "run_times": {"this_property": ["Our DFT code, r²SCAN DFPT permittivity and Born charges with their ground state (24 atoms, 25 k-points, further k-points of its own for the field's response): 74 s on 16 vCPUs (AMD EPYC).", "Our DFT code, RPA@r²SCAN dielectric matrix at one q-point with its ground state (24 atoms, 2 k-points, 2,355 empty bands, 100 eV screening cutoff): 2.1 min on 16 vCPUs (AMD EPYC).", "Our DFT code, DD-RSH-CAM single point (24 atoms, 15 k-points): 2.0 min on 16 vCPUs (AMD EPYC).", "Our DFT code, r²SCAN single point (24 atoms, 25 k-points): 18 s on 4 vCPUs (Intel Xeon 6975P-C).", "Our DFT code, HSE06 single point (24 atoms, 15 k-points): 1.9 min on 16 vCPUs (Intel Xeon).", "Our DFT code, r²SCAN single point with band energies (24 atoms, 32 k-points, bands at 4 k-points): 29 s on 4 vCPUs (Intel Xeon 6975P-C).", "Our DFT code, r²SCAN DFPT Γ-point phonons, permittivity and Born charges with their ground state (24 atoms, 25 k-points, further k-points of its own for the field's response): 98 s on 16 vCPUs (AMD EPYC).", "pydefect, finite-size charge corrections, 21 runs: 2 to 3 s each on 4 vCPUs (AMD EPYC), summing to 51 s.", "Its runs, timed or not, include those on the perfect crystal, and the semilocal search for the defect's structures."]}}